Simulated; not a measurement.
{"formula": "SrBiO3", "space_group": "P2_1/c", "property": "band gap", "method": {"name": "HSE06, without phonons or spin–orbit coupling, but for the values that name the coupling", "program": "dft", "known_error": "In our tests on 150 semiconductors to which it gave 1 to 4 eV, HSE06 missed the measured gap by 0.3 eV on average, and was up to about 1 eV too narrow in ionic ones."}, "notes": ["The change that spin–orbit coupling makes to the gap is from HSE06 made self-consistent with it.", "In our tests on 16 gaps under 4 eV, HSE06 with the coupling was 0.2 eV narrower than measured on average, and it can be 1 eV narrower in an ionic crystal.", "Coordinates of k are in the reciprocal axes of the conventional cell."], "caution": "The crystal's structure or ground state is in some doubt; see the notes after the results.", "values": {"band_gap_eV": 1.19, "gap_type": "indirect", "valence_top_at": "zone-boundary point k = (0.5, 0.5, −0.5)", "conduction_bottom_at": "zone-boundary point k = (0.5, 0, 0)", "least_direct_gap_eV": 2.02, "least_direct_gap_at": "zone-boundary point k = (0.5, 0, 0)", "band_gap_with_spin_orbit_eV": 1.06, "least_direct_gap_with_spin_orbit_eV": 1.91}, "structure": {"cell": {"a": 5.948, "b": 6.128, "c": 10.362, "beta": 124.94}, "sites": [["Sr", "4e", 0.2365, 0.0502, 0.7507], ["Bi", "2a", 0, 0, 0], ["Bi", "2d", 0.5, 0, 0.5], ["O", "4e", 0.1298, 0.2154, 0.4413], ["O", "4e", 0.2344, 0.6932, 0.4476], ["O", "4e", 0.3419, 0.0417, 0.2376]], "relaxed_in": "r²SCAN", "starting_structure": "a measured one from the Crystallography Open Database"}, "ground_state": {"method": "r²SCAN", "program": "dft", "energy_above_hull_meV_per_atom": 0, "band_gap_eV": 0.72, "band_gap_with_spin_orbit_eV": 0.62, "magnetic_order": "none"}, "notes_on_the_results": {"notes": ["The remaining notes are on the crystal's structure and ground state.", "Learned potentials relaxed some other structures of this formula and put them higher, and DFT didn't calculate them, so one may still be lower."]}, "run_times": {"this_property": ["HSE06 single point with band energies, 2 runs (20 atoms): 2.0 min (12 k-points, bands at 3 k-points) and 9.9 min (60 k-points, bands at 6 k-points) on 16 vCPUs (Intel Xeon).", "HSE06+SOC single point with band energies (20 atoms, 12 k-points, bands at 3 k-points): 2.6 min on 32 vCPUs (AMD EPYC).", "Together these used 4.6 vCPU-hours."]}}